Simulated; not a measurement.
{"formula": "K3Sb(NO3)3F3", "space_group": "Cmc2_1", "property": "band gap under pressure", "method": {"name": "r²SCAN, from cells of slightly less and more volume with the shape and atoms relaxed, at 0 K", "program": "dft", "known_error": "In our tests of r²SCAN on nine mostly stiff crystals without moments, the gap's dE/d ln V was on average 1.0 eV from the measured one and its dE/dP 7 meV per GPa, though a soft crystal's error per GPa can be many times that."}, "notes": ["The slopes leave out spin–orbit coupling, which can change them.", "The remaining notes are on the crystal's structure and ground state.", "The gap in r²SCAN is typically 20 to 30% too narrow, by our tests."], "caution": "Some of these results are doubtful; see the notes after them.", "structure": {"cell": {"a": 11.363, "b": 13.875, "c": 7.232}, "sites": [["K", "4a", 0, 0.0998, 0], ["K", "8b", 0.2074, 0.323, 0.2771], ["Sb", "4a", 0, 0.3658, 0.8442], ["N", "4a", 0, 0.2008, 0.4794], ["N", "8b", 0.2375, 0.0533, 0.2589], ["O", "4a", 0, 0.2188, 0.3091], ["O", "8b", 0.0955, 0.1935, 0.5641], ["O", "8b", 0.1493, 0.0003, 0.2518], ["O", "8b", 0.18, 0.4686, 0.8707], ["O", "8b", 0.2465, 0.1258, 0.1593], ["F", "4a", 0, 0.4214, 0.0904], ["F", "8b", 0.1148, 0.2724, 0.9477]], "relaxed_in": "r²SCAN", "starting_structure": "a calculated one from the Materials Project"}, "values": {"gap_slope_with_pressure_meV_per_GPa": -59.8, "gap_slope_with_log_volume_eV": 1.12, "least_direct_gap_slope_with_log_volume_eV": null, "hydrostatic_bulk_modulus_GPa": 18.7}, "ground_state": {"method": "r²SCAN", "program": "dft", "energy_above_hull_meV_per_atom": 52, "band_gap_eV": 3.79, "band_gap_with_spin_orbit_eV": 3.78, "magnetic_order": "none"}, "notes_on_the_results": {"notes": ["With 2% less and more volume (steps of 0.02 in ln V), and the shape and atoms relaxed, the pressure changes by +0.41 and −0.34 GPa, which is a bulk modulus of 18.7 GPa. Each 1% of volume changes a by 0.18%, b by 0.21% and c by 0.61%.", "The r²SCAN gap changes by −18 meV when squeezed and by +26 meV when stretched, so dE/d ln V is 1.12 eV and dE/dP is −59.8 meV per GPa.", "The least direct gap changes by −18 meV when squeezed and by +26 meV when stretched. Those make no single slope. The squeezed side alone gives a dE/d ln V of 0.89 eV and the stretched side 1.30, and neither counts as a result.", "Its elastic constants didn't settle whether the structure is mechanically stable, and these results are for it with its symmetry kept."]}, "run_times": {"this_property": ["r²SCAN relaxation in a fixed cell, 8 runs (38 atoms, 105 k-points): from 30 s (4 steps) to 2.7 min (7 steps) on 16 vCPUs, summing to 11 min.", "r²SCAN single point with band energies, 3 runs (38 atoms, 16 k-points, bands at 33 k-points): 26 to 33 s each on 16 vCPUs (Intel Xeon), summing to 87 s.", "Together these used 3.2 vCPU-hours."]}}